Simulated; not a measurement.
{"film": "amorphous In–Ga–Zn oxide (In:Ga:Zn = 5:1:3)", "defect": "one H in an oxygen vacancy", "method": "Plane-wave PAW DFT in VASP 6.6.1, with the potentials In_d, Ga_d_GW, Zn, O and H, at 450 eV, in a periodic amorphous cell of about 72 metal atoms, made self-consistent at the one k-point (¼, ¼, ¼). Each run begins with a rough one in PBEsol, which in a charged cell gives a BRMIX warning, as it starts from neutral atoms. Every run is a single point at a structure that r²SCAN relaxed in our DFT code, in a cell that a learned potential had quenched. A defect's structure is a minimum from a search about one site. It needn't be the lowest there, nor its charge the stable one. The cell has one defect for about 100 O, and a uniform background cancels any charge. Its O are matched to the perfect film's by the least movement, which also names any vacant site, and a distance from the defect is from the nearest of that site and its H. r²SCAN and LAK are meta-GGAs, and HSE06 is a screened hybrid. A shift is a core electron's binding energy, as XPS sees it, less its element's mean in the perfect cell. An initial-state shift has no hole, and is that of the depth of r²SCAN's 1s level, for the metals too. A shift with the hole comes from the cost in total energy of taking an electron from one atom's O 1s, In 3d, Ga 2p or Zn 2p shell and out of the cell, while the valence electrons relax, without spin, and the atoms and the other core electrons are held. That cost less the 1s level's depth is set against its mean over eight O, or two atoms of that metal, drawn at random from the perfect cell, and the difference is added to the initial-state shift. A defect's cell is aligned with the perfect one on the levels of the half of the atoms that lie furthest from the defect. The atoms described are any hydroxyl's O, the nearest metal to any H on metal and, where electrons are trapped, the nearby metal or pair of metals whose spheres gain most s electrons in r²SCAN. Beside an H, those must also match the metals that hold the electrons in our DFT code. If that leaves no O or no metal, the most changed one is added, which is that within 4 Å whose 1s level the defect moves most, up or down. In, Ga and Zn count as bonded to O within 2.65, 2.35 and 2.5 Å, and to H within 2.45, 2.2 and 2.25, and H to O within 1.3.", "film's_making": "The film is modelled by 6 cubic, periodic and stoichiometric cells of 168 atoms, with no surface and no hydrogen of their own. A learned potential cooled each from a melt, at 10 K/ps from 1,900 to 700 K, at no pressure. 2 more of this film's cells were dropped for beginning to crystallise. r²SCAN relaxed the cells to zero pressure, though a cube keeps a shear stress of about 1 GPa, and aged them: it put a vacancy (neutral, and +2) or a proton at each O, or a hydride beside each metal atom, relaxed, undid that and relaxed again, and kept any form that was over 0.04 eV lower with no O–O or metal–metal bond. A wider search can still find lower ones. A sputtered or ALD film isn't made so, and its structure may differ.", "known_errors": "An initial-state shift can have the wrong sign beside a defect: in our first 450 or so defects, r²SCAN's hole added 0.4 to 1.0 eV at a hydroxyl, and took 0.3 to 1.0 eV from a metal with trapped electrons, 0.2 ± 0.1 from a hydride's metal and 0.1 ± 0.2 from an O beside a vacancy. Beside a charged defect that was alone, with no free carriers, the shifts would be roughly 0.2 eV higher for each positive charge and lower for each negative one, which can be 100% of them, and that isn't added. The few drawn atoms leave the zero of the shifts with a hole unsure by about 0.04 eV, or 8% of a shift of 0.5 eV. In five defects' cells, a cutoff of 600 eV or four k-points moved r²SCAN's shifts by at most 0.01 eV, or 2% of their mean size. Between gases, such shifts were within about 5% of those of PySCF with all electrons, though each metal had only two or three gases. No larger cell was tried, and no second code has repeated a film.", "lab_check": "Against hydroxyls' measured O 1s shifts in eight crystalline hydroxides and oxyhydroxides, r²SCAN's were 14% (0.16 eV) off on average, mostly too small, which passes our bar of 25%. LAK's and HSE06's were 12% off. In amorphous InGaZnO₄, ZnGa₂O₄ and ZnAl₂O₄, seven separations of O 1s from a metal's line, less the same in that metal's own oxide, were 92% (0.23 eV) off in r²SCAN, which misses that bar, though the sources themselves scatter by 0.1 to 0.3 eV. The shifts of metal–metal bonds in GaSe and InSe had the right sign and were 33% too small, but are too few for a test. No shift at a vacancy or a hydride was checked.", "series": "XPS shifts: single H atoms in oxygen vacancies in amorphous In–Ga–Zn oxide (In:Ga:Zn = 5:1:3)", "cell": {"name": "cell 2, site 151", "atoms_with_no_defect": "In40 Ga8 Zn24 O96", "side_Å": 12.97, "film's_density_g/cm³": 6.31}, "charge": "−1", "hydrogen_is": "H on metal", "metals_about_the_vacant_site_in_the_perfect_film": "GaZn2", "atoms_within_4_Å_of_the_defect_or_described_below,_by_their_numbers_in_this_cell,_xyz_in_Å": "the vacant site: -0.15 -0.60 -0.53; H 167: 0.00 0.00 0.00; Zn 64: 0.86 1.09 -0.89; Zn 67: -1.21 -0.25 1.11; Ga 43: 0.06 -2.56 -1.22; In 8: -2.34 -1.39 -1.67; O 122: 1.79 1.85 0.62; Zn 51: 0.72 1.53 2.17; O 162: 1.24 -2.93 0.34; O 81: -2.32 0.67 -2.15; O 101: -1.02 -1.97 2.03; O 157: 1.71 -0.65 2.48; O 93: 1.48 -2.41 -2.43; O 109: -2.89 0.66 0.99; O 145: -0.88 0.70 2.92; O 104: 2.28 0.57 -2.23; O 136: 0.18 2.31 -2.24; Ga 42: 2.47 -1.74 1.17; Ga 44: 1.83 -0.89 -3.37; O 85: -1.71 3.16 0.37; O 153: 0.35 -0.16 -4.13; O 83: -0.94 -4.07 -1.70; O 73: 3.69 -0.94 0.00; O 133: -3.62 -2.06 0.13; In 36: -3.20 1.96 -0.73; In 29: -1.10 1.35 -3.72; In 17: -0.07 -1.15 3.77; Zn 49: 0.14 -3.69 1.92", "about_this_form": ["Its H is bonded as at charge +1, and metals nearby trap the two further electrons. Except in Ga-rich films with no In, such forms nearly always lie over their site's form at +1 in HSE06, even with the Fermi level at the conduction edge."], "atoms": [{"line": "O 1s of atom 83", "is": "the most changed O within 4 Å", "neighbours_(and_how_many_O_each_metal_has)": "Ga at 1.87 Å (3 O), In at 2.14 Å (6 O), In at 2.32 Å (5 O)", "from_the_defect_Å": 3.74, "in_the_perfect_film": "Ga at 1.86 Å (4 O), In at 2.14 Å (5 O), In at 2.24 Å (5 O)", "moved_from_there_Å": 1.1, "initial-state_shift_in_r²SCAN_eV": -0.16, "of_which_the_change_from_the_perfect_film_eV": -0.58, "shift_with_the_hole_eV": {"r²SCAN": -0.44, "LAK": -0.45, "HSE06": -0.46}}, {"line": "Zn 2p of atom 64", "is": "the nearest metal to an H on metal", "neighbours": "O at 1.93, 1.94 and 2.02 Å; H at 1.65 Å; nearest metal Zn at 2.99 Å", "from_the_defect_Å": 1.65, "in_the_perfect_film": "O at 1.94, 1.94, 1.96 and 2.04 Å; nearest metal Zn at 2.97 Å", "moved_from_there_Å": 0.15, "initial-state_shift_in_r²SCAN_eV": 0.59, "of_which_the_change_from_the_perfect_film_eV": 0.73, "shift_with_the_hole_eV": {"r²SCAN": 0.18, "LAK": 0.13, "HSE06": 0.18}}, {"line": "In 3d of atom 8", "is": "a metal with a share of the trapped electrons", "neighbours": "O at 2.12, 2.14 and 2.30 Å; nearest metal Ga at 2.71 Å", "from_the_defect_Å": 2.6, "in_the_perfect_film": "O at 2.06, 2.11, 2.14, 2.30 and 2.53 Å; nearest metal Ga at 3.17 Å", "moved_from_there_Å": 0.27, "s_electrons_gained_in_r²SCAN": 0.15, "initial-state_shift_in_r²SCAN_eV": 0.48, "of_which_the_change_from_the_perfect_film_eV": -0.06, "shift_with_the_hole_eV": {"r²SCAN": -0.1, "LAK": -0.06, "HSE06": -0.13}}, {"line": "Ga 2p of atom 43", "is": "a metal with a share of the trapped electrons", "neighbours": "O at 1.87, 1.87 and 1.98 Å; nearest metal In at 2.71 Å", "from_the_defect_Å": 2.09, "in_the_perfect_film": "O at 1.83, 1.85, 1.86 and 1.90 Å; nearest metal Ga at 3.08 Å", "moved_from_there_Å": 0.51, "s_electrons_gained_in_r²SCAN": 0.08, "initial-state_shift_in_r²SCAN_eV": 0.45, "of_which_the_change_from_the_perfect_film_eV": 0.14, "shift_with_the_hole_eV": {"r²SCAN": -0.16, "LAK": -0.16, "HSE06": -0.14}}], "other_atoms_within_4_Å": {"columns": "the atom (and its neighbours), its distance from the defect in Å, its initial-state shift in r²SCAN, and the change in that from the perfect film, in eV", "rows": ["Zn 67 (3 O and 1 H, was 4 O) 1.65 0.81 0.57", "O 122 (GaZn2) 2.65 -0.10 -0.09", "Zn 51 (4 O) 2.75 0.57 0.01", "O 162 (InGa2Zn) 2.84 0.98 -0.10", "O 81 (In3) 2.99 -0.28 -0.12", "O 101 (In2Zn2) 3.00 -0.09 0.07", "O 157 (InGaZn2) 3.08 0.44 0.04", "O 93 (Ga2Zn) 3.09 0.04 -0.03", "O 109 (In3Zn) 3.13 -0.15 0.06", "O 145 (In2Zn2) 3.13 0.26 -0.01", "O 104 (GaZn3) 3.19 0.68 0.11", "O 136 (In2Zn2) 3.22 0.08 0.08", "Ga 42 (4 O) 3.24 0.66 0.07", "Ga 44 (4 O) 3.48 -0.12 0.07", "O 85 (In2Ga) 3.61 -0.28 -0.04", "O 153 (In2Ga) 3.67 -0.56 0.01", "O 73 (Ga2Zn2) 3.80 0.78 0.03", "O 133 (In4) 3.82 0.08 -0.13", "In 36 (6 O) 3.83 -0.38 -0.03", "In 29 (5 O) 3.86 -0.28 0.09", "In 17 (6 O) 3.94 0.22 0.07", "Zn 49 (5 O) 3.95 -0.07 -0.03"]}, "initial-state_shifts_in_r²SCAN_of_the_cell's_95_O": {"mean_change_from_the_perfect_film_of_the_15_within_4_Å_eV": -0.05, "greatest_eV": {"here": 0.98, "at_the_same_sites_in_the_perfect_film": 1.08}, "number_over_+0.8_eV": {"here": 2, "at_the_same_sites_in_the_perfect_film": 2}}, "rough_addition_to_the_shifts_beside_the_defect_if_it_were_alone,_with_no_background_or_free_carriers,_as_a_point_charge_in_the_film's_calculated_static_permittivity_eV": -0.18, "mean_seconds_for_one_hole_on_16_vCPUs,_with_the_last_two_starting_from_r²SCAN's_orbitals": {"the start in PBEsol": 266, "r²SCAN": 418, "LAK": 558, "HSE06": 2455}, "run_times": ["r²SCAN ground state, with core levels and field gradients, in VASP, 2 runs (168 atoms): 593 to 682 s each on 16 vCPUs (AMD EPYC, Intel Xeon).", "single points with a core hole in r²SCAN, then LAK, then HSE06, in VASP, 4 runs (168 atoms): 2,670 to 4,550 s each on 16 vCPUs (AMD EPYC, Intel Xeon).", "LAK ground state, with core levels and field gradients, in VASP (168 atoms): 654 s on 16 vCPUs (Intel Xeon).", "HSE06 ground state, with core levels and field gradients, in VASP (168 atoms): 2,921 s on 16 vCPUs (Intel Xeon)."]}